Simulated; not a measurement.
{"formula": "Ca(OH)2", "space_group": "P-3m1", "property": "effective masses", "method": {"name": "r²SCAN+rVV10 without spin–orbit coupling or phonons, as the bare bands' conductivity masses, averaged over each edge's carriers at 300 K", "program": "The DFT code and BoltzTraP2 26.3.1", "known_error": "In our tests against HSE06 with spin–orbit coupling, r²SCAN's mean masses were 8% off for the electrons of 12 semiconductors and 13% off for the holes of nine, which were mostly too light."}, "notes": ["A carrier's mass is the harmonic mean over directions.", "The distance to the next band is the least at one k-point, among the states within 0.1 eV of the edge.", "The remaining notes are on the crystal's structure and ground state.", "The gap in r²SCAN+rVV10 is typically 20 to 30% too narrow, by our tests."], "values": {"electron_mass_mₑ": 0.5, "electron_masses_by_direction_mₑ": {"in the ab plane": 0.48, "along c": 0.55}, "electron_density_of_states_mass_mₑ": 0.5, "effective_density_of_conduction_states_at_300_K_per_cm3": 8.7e+18, "conduction_bottom_at": "Γ", "distance_to_the_next_conduction_band_eV": 3.16, "hole_mass_mₑ": 2.0, "hole_masses_by_direction_mₑ": {"in the ab plane": 1.6, "along c": 3.7}, "hole_density_of_states_mass_mₑ": 4.7, "effective_density_of_valence_states_at_300_K_per_cm3": 2.6e+20, "valence_top_at": "Γ", "distance_to_the_next_valence_band_eV": 0.0}, "structure": {"cell": {"a": 3.568, "c": 4.761}, "sites": [["Ca", "1a", 0, 0, 0], ["O", "2d", "1/3", "2/3", 0.2403], ["H", "2d", "1/3", "2/3", 0.4426]], "relaxed_in": "r²SCAN+rVV10", "starting_structure": "a measured one from the Crystallography Open Database"}, "ground_state": {"method": "r²SCAN+rVV10", "program": "dft", "energy_above_hull_meV_per_atom": 0, "magnetic_order": "none"}, "notes_on_the_results": {"notes": ["Two bands meet at the valence top."]}, "run_times": {"this_property": ["r²SCAN+rVV10 single point with band energies, 5 runs (5 atoms, 240 k-points): from 6 s (bands at 131 k-points) to 8 s (bands at 279 k-points) on 4 vCPUs (AMD EPYC), summing to 33 s.", "BoltzTraP2, band interpolation and Boltzmann transport (5 atoms, 3 bands, 598 irreducible k-points): 13 s on 4 vCPUs (Intel Xeon).", "Together these used 3.1 vCPU-minutes."]}}